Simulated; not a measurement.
{"step": "Me-amd* + NH3* → HMe-amd* + NH2*", "abbreviations": {"HMe-amd": "N,N'-dimethylacetamidine, C4H10N2", "Me-amd": "N,N'-dimethylacetamidinate, C4H9N2"}, "face": "Ir(111)", "about": "Part of a network of reactions for the thermal atomic layer deposition of Ir on itself. The slab was cut from the crystal at rev-vdW-DF2's lattice (a = 3.859 Å), and is 11.1 Å thick, with its lowest 67% of atoms held. In rev-vdW-DF2's tests of this slab with Cl, CO and an adatom, a finer k-mesh than the energies' moved an energy of adsorption by up to 0.02 eV (1.0%), a wider cell (where the site was the same) by 0.05 eV (2.3%), and more held layers by 0.06 eV (2.9%), where the percentages are of those energies' mean size.", "method": "Plane-wave PAW DFT in our DFT code. rev-vdW-DF2 made the structures and vibrations, from starts that learned potentials proposed, and r²SCAN+rVV10, optB88-vdW and RPBE are single points on those structures. optB88-vdW is close kin to rev-vdW-DF2, so their agreement shows little, and RPBE has no dispersion, so it binds large fragments too weakly. A star marks what is adsorbed. Each fragment is alone in its cell on a clean face, where a film that grows is crowded and rough. Energies are electronic, with no zero-point energy unless they say so. The slab is Ir96, with its lowest 64 atoms held, in a cell of 1.03 nm² by 30 Å, with a dipole correction. Its k-mesh is 2×2 shifted for structures and 3×3 shifted for energies, which are extrapolated from a Gaussian smearing of 0.2 eV. Each energy had a search for lower electronic states. rev-vdW-DF2's also tested for a magnet, and the other methods have spin only where it found one. Wavenumbers are with the slab held still, so by the reduced mass the stretch of a bond to one of its atoms is too low, by up to about half where that atom is much the lighter. Reactants and products are each at their lowest found, and apart, from runs that aren't among those timed here. Atoms count as bonded within 1.22 times the sum of their covalent radii plus 0.1 Å, and hollows of different stacking aren't told apart.", "search": "The learned potential PET-MAD began 18 scans and 40 guesses with the bonds half made, and refined the lowest, which it also tried at 24 other places. Another learned potential climbed from 32 copies of the lowest tops. DFT tried 3 of the lowest paths, and a lower one may exist. Moves between sites and conformers are taken to be faster than the step. One calculator jumped between all these structures, which is the likely cause of any warning on its trajectory's energy.", "known_errors": ["Against 15 barriers of small molecules on Ru, Rh, Ir and NiAl, derived from measurements (three are those of functionals that match molecular beams, one of them RPBE), the mean absolute error was 0.41 eV (46% of the mean size) in rev-vdW-DF2, 0.50 (55%) in r²SCAN+rVV10, 0.35 (39%) in optB88-vdW and 0.16 (18%) in RPBE. On average rev-vdW-DF2 put the 7 from the gas 0.56 eV (77%) too low, the 5 splittings on the surface 0.29 eV (31%) too low and the 3 recombinations 0.28 eV (22%) too high. In rev-vdW-DF2, 29 differences between them of over 0.2 eV (0.87 on average) were 58% off, and 86% had the right sign. So rev-vdW-DF2 missed our pass mark (0.2 eV and 25%, with differences under 50% off and 85% right in sign). RPBE met it. Trends between faces are barely tested. No measured case had a halogen, a precursor or a large ligand, or was on Mo or a silicide.", "A random 162 steps were searched again on PET-MAD alone, about three times as hard and from another seed. In rev-vdW-DF2 its top was over 0.1 eV lower (about 14% of a typical barrier) in 24, and that much higher in 11. Only 10 of the lower ones were converged saddles that lead to the products, and those were at most 0.5 eV lower.", "As a test of the program alone, VASP made r²SCAN+rVV10 single points on the same structures for 1099 steps of smaller fragments without spin. Its barriers differed from our DFT code's by a mean 0.004 eV (0.6% of their mean size), and by at most 0.03."], "outcome": "The top is a saddle that was converged on DFT's forces, with a negative curvature along its mode. DFT relaxations from its two sides gave the structures before and after it. Those could stop at 0.05 eV/Å, so either may be a shelf and no true minimum.", "top_above_the_reactants_eV": {"rev-vdW-DF2": 0.85, "r²SCAN+rVV10": 0.9, "optB88-vdW": 0.93, "RPBE": 1.29, "range": "0.44 eV, 44% of their mean size (0.08 eV without RPBE)"}, "reaction_energy_eV": {"rev-vdW-DF2": 0.44, "r²SCAN+rVV10": 0.42, "optB88-vdW": 0.54, "RPBE": 0.88, "range": "0.46 eV, 81% of their mean size (0.12 eV without RPBE)", "signs": "agree"}, "rates": {"about": "By transition-state theory, at kT/h over the highest in free energy of the top and the two sides, with no tunnelling, diffusion or count of equivalent paths. Where two fragments meet, a constant is per site, and is to be multiplied by both coverages. The adsorbate's atoms vibrate harmonically on a rigid slab, with imaginary modes and those under 50 cm⁻¹ raised to that, which understates the entropy of what is loosely bound.", "°C": [200, 300, 400], "forward": {"rev-vdW-DF2_zero_point_change_to_the_top_eV": -0.15, "rev-vdW-DF2_prefactor_over_the_top_at_300_°C_per_s": "2.9e+10", "log10_rate_constant_per_s": {"rev-vdW-DF2": [3.0, 4.3, 5.2], "r²SCAN+rVV10": [2.5, 3.9, 4.8], "optB88-vdW": [2.2, 3.6, 4.6], "RPBE": [-1.6, 0.4, 1.9], "range": [4.6, 3.9, 3.3], "range_without_RPBE": [0.8, 0.7, 0.6]}}, "backward": {"rev-vdW-DF2_zero_point_change_to_the_top_eV": -0.16, "rev-vdW-DF2_prefactor_over_the_top_at_300_°C_per_s": "8.8e+12", "log10_rate_constant_per_s": {"rev-vdW-DF2": [10.2, 10.7, 11.1], "r²SCAN+rVV10": [9.4, 10.1, 10.5], "optB88-vdW": [10.4, 10.9, 11.3], "RPBE": [10.2, 10.7, 11.1], "range": [1.0, 0.8, 0.8], "range_without_RPBE": [1.0, 0.8, 0.8]}}}, "in_rev-vdW-DF2": {"apart": {"Me-amd*": "N to 1 Ir (×2)", "NH3*": "N to 1 Ir", "HMe-amd*": "N to 2 Ir; C to 1 Ir; N to 1 Ir", "NH2*": "N to 2 Ir"}, "along_the_path": {"before": {"eV_against_the_top_on_the_structures_mesh": -0.32, "parting_N16–H17_Å": 1.05, "forming_N11–H17_Å": 1.93, "bonded": "N to 2 Ir; C to 1 Ir; N to 1 Ir (×2)"}, "top": {"eV_against_the_top_on_the_structures_mesh": 0.0, "parting_N16–H17_Å": 1.4, "forming_N11–H17_Å": 1.24, "bonded": "N to 2 Ir; C to 1 Ir; N to 1 Ir (×2)"}, "after": {"eV_against_the_top_on_the_structures_mesh": -0.06, "parting_N16–H17_Å": 1.79, "forming_N11–H17_Å": 1.07, "bonded": "N to 2 Ir; C to 1 Ir; N to 1 Ir (×2)"}}, "at_the_top": {"bonds_to_the_slab_Å": {"N5–Ir(s)": [2.07, 2.21], "C6–Ir(s)": [2.1], "N11–Ir(s)": [2.15], "N16–Ir(s)": [2.09]}, "own_bonds_Å": {"C1–N5": 1.47, "N5–C6": 1.48, "C6–C7": 1.52, "C6–N11": 1.5, "N11–C12": 1.47, "N11–H17": 1.24}, "bader_charge_e": -0.44, "bader_charges_e": {"C1": 0.3, "N5": -0.9, "C6": 0.45, "C7": 0.02, "N11": -0.95, "C12": 0.3, "N16": -1.02}, "work_function_eV": {"clean": 5.75, "with_it": 4.15}, "d_band_centre_of_the_bonded_atoms_when_clean_eV": -2.13, "largest_move_of_a_slab_atom_Å": 0.16, "wavenumbers_cm-1": "1014i 124 134 149 169 186 223 256 276 288 297 327 344 352 376 449 463 505 534 613 657 754 813 828 857 1000 1016 1047 1063 1075 1089 1105 1125 1172 1344 1371 1388 1404 1409 1413 1422 1428 1438 1444 1506 1616 2906 2908 2915 2972 2978 2997 2999 3017 3035 3330 3419", "structure_Å": "C1 0.00 0.00 2.87; H2 0.93 -0.16 3.44; H3 -0.87 -0.21 3.51; H4 -0.05 1.05 2.53; N5 -0.01 -0.88 1.69; C6 0.25 -2.32 1.95; C7 -0.59 -2.88 3.08; H8 -0.28 -2.50 4.06; H9 -0.55 -3.98 3.09; H10 -1.64 -2.60 2.90; N11 1.73 -2.56 2.07; C12 2.13 -3.61 3.02; H13 3.22 -3.71 2.97; H14 1.84 -3.34 4.05; H15 1.68 -4.58 2.75; N16 3.55 -0.70 2.16; H17 2.48 -1.59 2.25; H18 4.41 -1.05 2.60; H19 3.39 0.24 2.54; Ir(s) 1.08 -0.48 -0.03; Ir(s) -1.57 -0.58 0.15; Ir(s) -0.28 -2.99 0.03; Ir(s) 2.42 -2.95 0.07; Ir(s) 3.85 -0.56 0.09"}}, "run_times": ["a search for a fragment's poses with the learned potential PET-MAD (111 atoms): 631 s on 16 vCPUs (AMD EPYC).", "a search for a step's saddles with the learned potential PET-MAD (115 atoms): 2,452 s on 16 vCPUs (Intel Xeon).", "rev-vdW-DF2 search for a saddle and its ends in our DFT code, with the learned potential PET-MAD choosing the steps, 2 runs (115 atoms): 829 to 966 s each on 16 vCPUs (AMD EPYC, Intel Xeon).", "rev-vdW-DF2 relaxation of a slab in our DFT code (96 atoms): 58 s on 16 vCPUs (AMD EPYC).", "rev-vdW-DF2 single point on a slab in our DFT code, with a search for lower electronic states, 3 runs (96 to 115 atoms): 37 to 509 s each on 16 vCPUs (AMD EPYC).", "r²SCAN+rVV10 single point on a slab in our DFT code, with a search for lower electronic states, 2 runs (96 to 115 atoms): 276 to 877 s each on 16 vCPUs (AMD EPYC, Intel Xeon).", "optB88-vdW single point on a slab in our DFT code, with a search for lower electronic states, 2 runs (96 to 115 atoms): 70 to 77 s each on 16 vCPUs (AMD EPYC).", "RPBE single point on a slab in our DFT code, with a search for lower electronic states, 2 runs (96 to 115 atoms): 52 to 370 s each on 16 vCPUs (AMD EPYC, Intel Xeon).", "searches for saddles and their ends with a learned potential, and not DFT (115 atoms): 6 s on one shared H100.", "rev-vdW-DF2 force constants of an adsorbate by finite differences in our DFT code, 4 runs (115 atoms): 744 to 2,010 s each on 16 vCPUs (AMD EPYC, Intel Xeon)."]}